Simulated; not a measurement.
{"material": "amorphous Al₂O₃ on Ga₂AsP", "family": "amorphous insulators on silicon, germanium and other cubic channels", "design": {"channel": "Ga2AsP", "host": "Al", "guest": "Al", "share": 0.3, "nitrogen": 0}, "what": "one periodic stack of amorphous Al₂O₃ and Ga₂AsP(001), with two interfaces", "formula": "Al60Ga48As20O102P20", "method": "A stack is periodic, with two abrupt interfaces on Ga₂AsP(001), and has no native oxide, interlayer, hydrogen or fixed charge. Both of the channel's faces end in Ga. The insulator has just enough extra anions to take the electrons of the faces' cut bonds. The channel is an unstrained, ordered cell of eight atoms, and not a random alloy. The insulator was melted and quenched between the faces by the learned potential PET-MAD, with every mass set to 25 u, under restraints that keep the channel whole, its back bonds free of anions, the anions apart and the film unpolarised. Then r²SCAN relaxed it for up to about eight steps at one k-point, with the channel's inner planes held, and lined up the two sides by the potentials at their atoms. The insulator's edges are medians over 6 cells of the glass alone, which PET-MAD quenched and r²SCAN relaxed. They are from PBE0 with 1/ε∞ of exact exchange, in one snapshot of PET-MAD's zero-point and 300 K vibrations. The channel's edges are HSE06's at r²SCAN's lattice, with the valence edge raised as spin–orbit coupling raises r²SCAN's. The code is our DFT code, but for the channel's lattice and spin–orbit shift and the glass's ε∞, which are VASP's.", "check_against_measurements": {"summary": "This method failed its check, against internal photoemission from one group on 12 channels and photoemission from seven groups on silicon. Between channels, a change in the insulator's conduction edge over the channel's valence edge was 0.68 eV off (root mean square), where 0.5 was allowed and predicting no change gives 0.70. A change of insulator was 0.69 eV off for electrons, against 0.64, and 0.87 for holes, against 0.92. Without silica, both were about twice as far off as predicting no change. Against internal photoemission, the conduction edges of insulators other than silica lay 0.5 eV too low on silicon, on average, and 0.5 eV too high on germanium. Barriers for holes were 0.7 eV too high on average, and Al₂O₃'s and HfO₂'s on silicon 0.9 to 2.3 eV too high. Nine of the alloy channels weren't compared, SiGe among them. The channel's gap, which the barrier for electrons subtracts, is unchecked, as are the density, the permittivity and the bonds.", "properties": {}}, "caveats": ["The potential feels no long-range field, and it sets where the ions near the interface end up, and so the interface's dipole. Melting eight pairs again in r²SCAN moved their mean barriers by up to 0.7 eV, and the standard errors leave that out.", "A stack has a gap if r²SCAN gives it over 0.3 eV at its one k-point. The others are averaged in, and the mean is unsound if they are the majority.", "By our own rule, a cell is partly crystallised if its cations' strongest Bragg peak is over half a perfect crystal's. Glassy ones have 0.15 to 0.4 of it, and some lie between.", "The hybrid's gaps of these glasses can miss those of real films by about 2 eV either way. Silica's is 9.9 eV against a measured 8.9 (Afanas'ev and Stesmans, 2000)."], "this_stack": {"electron_barrier_ev": 2.343, "hole_barrier_ev": 3.092, "r2scan_gap_at_one_k_point_ev": 2.008}, "mean_of_all_stacks": {"electron_barrier_ev": 2.061, "hole_barrier_ev": 3.374, "percent_with_a_gap": 100.0}, "partly_crystallised": false, "strongest_bragg_peak_of_the_cations": 0.156, "mean_atom_of_the_channel_faces": {"bonds_to_insulator_anions": 1.938, "bonds_to_insulator_cations": 0.312, "bonds_along_the_face": 0.0, "share_with_under_four_bonds": 0.125}, "largest_force_left_ev_angstrom": 0.062, "quench_ps": 13.8, "structure_from_learned_potential": {"lattice_angstrom": [[11.115, 0.0, 0.0], [0.0, 11.115, 0.0], [0.0, 0.0, 31.759]], "sites_fractional": [["Ga", 0.0017, 0.9845, 0.4363], ["Ga", 0.2298, 0.221, 0.4396], ["Ga", 0.052, 0.5343, 0.4309], ["Ga", 0.2497, 0.7628, 0.43], ["Ga", 0.4934, 0.9664, 0.4379], ["Ga", 0.7614, 0.3012, 0.4312], ["Ga", 0.53, 0.5484, 0.4415], ["Ga", 0.7699, 0.7539, 0.437], ["P", 0.1337, 0.3691, 0.3948], ["As", 0.381, 0.1192, 0.3962], ["P", 0.1203, 0.8772, 0.3879], ["As", 0.382, 0.6301, 0.393], ["P", 0.6118, 0.3928, 0.3935], ["As", 0.8743, 0.1345, 0.3994], ["P", 0.634, 0.8714, 0.3926], ["As", 0.8843, 0.6219, 0.3919], ["Ga", 0.0049, 0.2523, 0.3507], ["Ga", 0.25, 0.0045, 0.3494], ["Ga", 0.0033, 0.7494, 0.3472], ["Ga", 0.2517, 0.4993, 0.3504], ["Ga", 0.5007, 0.2505, 0.3509], ["Ga", 0.7454, 0.0057, 0.3513], ["Ga", 0.5107, 0.7533, 0.3489], ["Ga", 0.7464, 0.5022, 0.349], ["P", 0.125, 0.125, 0.3062], ["As", 0.375, 0.375, 0.3062], ["P", 0.125, 0.625, 0.3062], ["As", 0.375, 0.875, 0.3062], ["P", 0.625, 0.125, 0.3062], ["As", 0.875, 0.375, 0.3062], ["P", 0.625, 0.625, 0.3062], ["As", 0.875, 0.875, 0.3062], ["Ga", 0.0044, 0.0, 0.2625], ["Ga", 0.2456, 0.25, 0.2625], ["Ga", 0.0044, 0.5, 0.2625], ["Ga", 0.2456, 0.75, 0.2625], ["Ga", 0.5044, 0.0, 0.2625], ["Ga", 0.7456, 0.25, 0.2625], ["Ga", 0.5044, 0.5, 0.2625], ["Ga", 0.7456, 0.75, 0.2625], ["P", 0.125, 0.375, 0.2187], ["As", 0.375, 0.125, 0.2187], ["P", 0.125, 0.875, 0.2187], ["As", 0.375, 0.625, 0.2187], ["P", 0.625, 0.375, 0.2187], ["As", 0.875, 0.125, 0.2187], ["P", 0.625, 0.875, 0.2187], ["As", 0.875, 0.625, 0.2187], ["Ga", 0.0044, 0.25, 0.175], ["Ga", 0.2456, 0.0, 0.175], ["Ga", 0.0044, 0.75, 0.175], ["Ga", 0.2456, 0.5, 0.175], ["Ga", 0.5044, 0.25, 0.175], ["Ga", 0.7456, 0.0, 0.175], ["Ga", 0.5044, 0.75, 0.175], ["Ga", 0.7456, 0.5, 0.175], ["P", 0.125, 0.125, 0.1312], ["As", 0.375, 0.375, 0.1312], ["P", 0.125, 0.625, 0.1312], ["As", 0.375, 0.875, 0.1312], ["P", 0.625, 0.125, 0.1312], ["As", 0.875, 0.375, 0.1312], ["P", 0.625, 0.625, 0.1312], ["As", 0.875, 0.875, 0.1312], ["Ga", 0.0097, 0.9988, 0.0866], ["Ga", 0.245, 0.2506, 0.087], ["Ga", 0.0086, 0.5006, 0.0836], ["Ga", 0.2499, 0.7419, 0.0863], ["Ga", 0.5134, 0.9977, 0.088], ["Ga", 0.7435, 0.2487, 0.0881], ["Ga", 0.5072, 0.4991, 0.0876], ["Ga", 0.7559, 0.742, 0.0863], ["P", 0.1309, 0.3726, 0.0415], ["As", 0.3899, 0.1311, 0.0461], ["P", 0.1359, 0.8737, 0.041], ["As", 0.3773, 0.6137, 0.0425], ["P", 0.6336, 0.379, 0.0438], ["As", 0.8831, 0.1354, 0.0446], ["P", 0.6395, 0.8728, 0.0438], ["As", 0.8808, 0.6258, 0.0348], ["Ga", 0.9986, 0.2635, 0.9955], ["Ga", 0.2968, 0.9765, 0.0068], ["Ga", 0.0024, 0.7713, 0.9931], ["Ga", 0.2612, 0.4775, 0.9937], ["Ga", 0.4944, 0.2769, 0.0011], ["Ga", 0.794, 0.9761, 0.0076], ["Ga", 0.5136, 0.7425, 0.0048], ["Ga", 0.7763, 0.4638, 0.9938], ["O", 0.2825, 0.2872, 0.802], ["O", 0.1919, 0.5709, 0.9553], ["Al", 0.4003, 0.9134, 0.5511], ["Al", 0.8873, 0.854, 0.8349], ["Al", 0.7346, 0.5099, 0.5837], ["Al", 0.9245, 0.162, 0.6646], ["O", 0.1241, 0.8472, 0.6128], ["O", 0.8982, 0.1866, 0.8365], ["O", 0.9596, 0.946, 0.5443], ["O", 0.8596, 0.4782, 0.5522], ["Al", 0.1052, 0.6019, 0.5148], ["Al", 0.1724, 0.5959, 0.7401], ["O", 0.0058, 0.5019, 0.4858], ["Al", 0.6378, 0.7148, 0.5162], ["O", 0.5899, 0.1689, 0.6185], ["O", 0.6556, 0.031, 0.7458], ["Al", 0.0608, 0.6834, 0.8265], ["O", 0.2256, 0.8799, 0.5314], ["O", 0.0446, 0.2686, 0.7663], ["Al", 0.8947, 0.2873, 0.7954], ["Al", 0.9029, 0.0855, 0.5679], ["O", 0.4735, 0.7633, 0.531], ["O", 0.3525, 0.063, 0.5216], ["Al", 0.4148, 0.8814, 0.7951], ["Al", 0.5521, 0.9353, 0.7174], ["Al", 0.3897, 0.2235, 0.6961], ["O", 0.902, 0.906, 0.9707], ["O", 0.6599, 0.3712, 0.5772], ["Al", 0.6442, 0.1861, 0.7509], ["O", 0.4287, 0.3623, 0.7289], ["O", 0.3664, 0.9207, 0.6046], ["O", 0.5586, 0.9439, 0.6648], ["Al", 0.1763, 0.6759, 0.9163], ["O", 0.3403, 0.8908, 0.456], ["Al", 0.4094, 0.2971, 0.9206], ["O", 0.2142, 0.5156, 0.6248], ["Al", 0.2546, 0.9925, 0.7239], ["O", 0.652, 0.4061, 0.6798], ["O", 0.1901, 0.6871, 0.6975], ["O", 0.055, 0.8492, 0.828], ["O", 0.1153, 0.0155, 0.7532], ["O", 0.8867, 0.9577, 0.8814], ["O", 0.8906, 0.4492, 0.8053], ["Al", 0.2827, 0.4729, 0.6724], ["Al", 0.1725, 0.1722, 0.775], ["O", 0.6171, 0.6855, 0.4599], ["O", 0.7766, 0.5539, 0.6335], ["O", 0.1924, 0.0999, 0.8265], ["O", 0.3747, 0.1152, 0.6491], ["Al", 0.5762, 0.1939, 0.8446], ["Al", 0.4043, 0.7516, 0.8663], ["Al", 0.6535, 0.9861, 0.5294], ["O", 0.7771, 0.2569, 0.7602], ["O", 0.9831, 0.8546, 0.6942], ["O", 0.7944, 0.1884, 0.9234], ["Al", 0.4416, 0.598, 0.7828], ["Al", 0.1802, 0.1167, 0.9299], ["O", 0.7713, 0.405, 0.4731], ["O", 0.4773, 0.4327, 0.9049], ["Al", 0.5402, 0.4302, 0.5421], ["O", 0.6929, 0.5463, 0.8693], ["O", 0.248, 0.2409, 0.9038], ["O", 0.1602, 0.6361, 0.8637], ["O", 0.8116, 0.6409, 0.7098], ["O", 0.8673, 0.9155, 0.7795], ["O", 0.7447, 0.1079, 0.5485], ["Al", 0.6828, 0.2973, 0.9227], ["Al", 0.3573, 0.223, 0.5285], ["O", 0.4948, 0.8851, 0.8924], ["Al", 0.1088, 0.7854, 0.6674], ["O", 0.4784, 0.511, 0.4949], ["O", 0.4535, 0.7334, 0.8102], ["O", 0.8025, 0.2613, 0.657], ["O", 0.301, 0.3163, 0.6611], ["Al", 0.1644, 0.9517, 0.8456], ["O", 0.589, 0.0061, 0.4807], ["O", 0.7241, 0.8503, 0.8341], ["Al", 0.2625, 0.4639, 0.5742], ["O", 0.909, 0.6898, 0.8452], ["O", 0.555, 0.1937, 0.7025], ["Al", 0.9687, 0.9601, 0.7384], ["Al", 0.847, 0.683, 0.6573], ["O", 0.3003, 0.778, 0.91], ["Al", 0.9668, 0.3731, 0.5726], ["O", 0.2959, 0.581, 0.7706], ["Al", 0.8955, 0.5497, 0.7564], ["O", 0.1168, 0.9972, 0.8981], ["O", 0.5398, 0.9902, 0.5672], ["O", 0.8169, 0.6711, 0.4938], ["O", 0.7682, 0.6197, 0.7841], ["Al", 0.6852, 0.6702, 0.742], ["O", 0.4136, 0.8659, 0.9848], ["O", 0.2531, 0.5945, 0.5339], ["O", 0.3609, 0.3512, 0.9735], ["O", 0.5381, 0.224, 0.7913], ["O", 0.0216, 0.7295, 0.5342], ["Al", 0.6996, 0.9174, 0.7823], ["O", 0.2096, 0.924, 0.6786], ["O", 0.5943, 0.6671, 0.9645], ["Al", 0.8528, 0.5147, 0.4988], ["Al", 0.0602, 0.5353, 0.6204], ["O", 0.8999, 0.375, 0.9749], ["O", 0.4218, 0.5363, 0.6687], ["O", 0.1382, 0.0669, 0.4621], ["O", 0.6827, 0.4471, 0.9456], ["Al", 0.8262, 0.1145, 0.877], ["O", 0.2877, 0.1489, 0.7322], ["O", 0.3958, 0.9261, 0.7417], ["O", 0.633, 0.8159, 0.7439], ["Al", 0.8223, 0.4225, 0.6676], ["O", 0.4345, 0.2026, 0.8685], ["Al", 0.3835, 0.8965, 0.932], ["O", 0.9584, 0.2272, 0.559], ["Al", 0.2854, 0.2101, 0.8506], ["O", 0.8955, 0.8721, 0.4615], ["Al", 0.2488, 0.9839, 0.4904], ["O", 0.6391, 0.5832, 0.5481], ["O", 0.002, 0.663, 0.6433], ["O", 0.6713, 0.0771, 0.8619], ["O", 0.4824, 0.4619, 0.8103], ["O", 0.8818, 0.0478, 0.7012], ["O", 0.1641, 0.4548, 0.7114], ["O", 0.4943, 0.6335, 0.8819], ["O", 0.0399, 0.6222, 0.7723], ["O", 0.5422, 0.9598, 0.8098], ["O", 0.1502, 0.6524, 0.4584], ["O", 0.055, 0.7755, 0.936], ["Al", 0.2303, 0.9671, 0.6266], ["Al", 0.5602, 0.4636, 0.8582], ["Al", 0.051, 0.3442, 0.7162], ["Al", 0.0902, 0.856, 0.5598], ["O", 0.2866, 0.2875, 0.4859], ["Al", 0.8873, 0.8147, 0.5152], ["O", 0.6457, 0.3196, 0.8664], ["O", 0.5127, 0.2672, 0.5336], ["O", 0.5448, 0.2323, 0.9468], ["Al", 0.494, 0.0213, 0.6242], ["Al", 0.6445, 0.2516, 0.6619], ["O", 0.0533, 0.2342, 0.6783], ["Al", 0.4225, 0.3358, 0.783], ["Al", 0.609, 0.9323, 0.8589], ["Al", 0.5799, 0.5662, 0.924], ["O", 0.7281, 0.8446, 0.5294], ["O", 0.2867, 0.2982, 0.5734], ["Al", 0.9895, 0.9201, 0.9221], ["O", 0.4221, 0.4994, 0.5705], ["O", 0.9176, 0.4382, 0.7142], ["O", 0.5535, 0.5838, 0.7411], ["Al", 0.5214, 0.4741, 0.7021], ["O", 0.3046, 0.8847, 0.8346], ["O", 0.3014, 0.0268, 0.9484], ["O", 0.9058, 0.0527, 0.6228], ["O", 0.7981, 0.8182, 0.6384], ["Al", 0.8091, 0.5679, 0.8348], ["Al", 0.4071, 0.6175, 0.5323], ["O", 0.9577, 0.4159, 0.6272], ["Al", 0.8767, 0.9338, 0.6598], ["O", 0.1709, 0.0965, 0.605], ["Al", 0.633, 0.2145, 0.5682], ["Al", 0.2635, 0.2114, 0.6214], ["O", 0.0707, 0.1463, 0.9652], ["O", 0.0886, 0.4799, 0.5637]]}, "structure_after_r2scan": {"lattice_angstrom": [[11.115, 0.0, 0.0], [0.0, 11.115, 0.0], [0.0, 0.0, 31.759]], "sites_fractional": [["Ga", 0.9905, 0.9839, 0.4371], ["Ga", 0.2181, 0.2206, 0.4409], ["Ga", 0.0429, 0.5334, 0.4323], ["Ga", 0.2406, 0.7629, 0.4312], ["Ga", 0.4822, 0.9665, 0.4391], ["Ga", 0.7537, 0.2996, 0.4321], ["Ga", 0.519, 0.546, 0.4432], ["Ga", 0.7587, 0.7519, 0.439], ["P", 0.1277, 0.3702, 0.3956], ["As", 0.3725, 0.1198, 0.3974], ["P", 0.1125, 0.8773, 0.3888], ["As", 0.3746, 0.6308, 0.3942], ["P", 0.606, 0.392, 0.394], ["As", 0.8685, 0.135, 0.3996], ["P", 0.6268, 0.8722, 0.3941], ["As", 0.8771, 0.6227, 0.3931], ["Ga", 0.0025, 0.2507, 0.3509], ["Ga", 0.2459, 0.002, 0.3499], ["Ga", 0.0, 0.7464, 0.3476], ["Ga", 0.2487, 0.4979, 0.3507], ["Ga", 0.4976, 0.2478, 0.3513], ["Ga", 0.7421, 0.0032, 0.3517], ["Ga", 0.5076, 0.7508, 0.3496], ["Ga", 0.7434, 0.4998, 0.3495], ["P", 0.125, 0.125, 0.3062], ["As", 0.375, 0.375, 0.3062], ["P", 0.125, 0.625, 0.3062], ["As", 0.375, 0.875, 0.3062], ["P", 0.625, 0.125, 0.3062], ["As", 0.875, 0.375, 0.3062], ["P", 0.625, 0.625, 0.3062], ["As", 0.875, 0.875, 0.3062], ["Ga", 0.0044, 0.0, 0.2625], ["Ga", 0.2456, 0.25, 0.2625], ["Ga", 0.0044, 0.5, 0.2625], ["Ga", 0.2456, 0.75, 0.2625], ["Ga", 0.5044, 0.0, 0.2625], ["Ga", 0.7456, 0.25, 0.2625], ["Ga", 0.5044, 0.5, 0.2625], ["Ga", 0.7456, 0.75, 0.2625], ["P", 0.125, 0.375, 0.2187], ["As", 0.375, 0.125, 0.2187], ["P", 0.125, 0.875, 0.2187], ["As", 0.375, 0.625, 0.2187], ["P", 0.625, 0.375, 0.2187], ["As", 0.875, 0.125, 0.2187], ["P", 0.625, 0.875, 0.2187], ["As", 0.875, 0.625, 0.2187], ["Ga", 0.0044, 0.25, 0.175], ["Ga", 0.2456, 0.0, 0.175], ["Ga", 0.0044, 0.75, 0.175], ["Ga", 0.2456, 0.5, 0.175], ["Ga", 0.5044, 0.25, 0.175], ["Ga", 0.7456, 0.0, 0.175], ["Ga", 0.5044, 0.75, 0.175], ["Ga", 0.7456, 0.5, 0.175], ["P", 0.125, 0.125, 0.1312], ["As", 0.375, 0.375, 0.1312], ["P", 0.125, 0.625, 0.1312], ["As", 0.375, 0.875, 0.1312], ["P", 0.625, 0.125, 0.1312], ["As", 0.875, 0.375, 0.1312], ["P", 0.625, 0.625, 0.1312], ["As", 0.875, 0.875, 0.1312], ["Ga", 0.009, 0.9982, 0.0869], ["Ga", 0.2452, 0.2491, 0.0878], ["Ga", 0.0063, 0.5016, 0.0844], ["Ga", 0.2491, 0.7413, 0.0862], ["Ga", 0.5127, 0.997, 0.0882], ["Ga", 0.7419, 0.2485, 0.0887], ["Ga", 0.5057, 0.5, 0.0877], ["Ga", 0.7546, 0.7419, 0.0862], ["P", 0.1279, 0.3709, 0.0441], ["As", 0.3852, 0.1265, 0.0467], ["P", 0.1306, 0.8708, 0.0417], ["As", 0.374, 0.6112, 0.0422], ["P", 0.6281, 0.3751, 0.0446], ["As", 0.8793, 0.133, 0.0461], ["P", 0.6353, 0.8714, 0.044], ["As", 0.8748, 0.6214, 0.0356], ["Ga", 0.997, 0.2606, 0.9988], ["Ga", 0.2891, 0.9735, 0.0073], ["Ga", 0.9949, 0.7673, 0.9949], ["Ga", 0.2538, 0.4726, 0.9953], ["Ga", 0.4866, 0.2722, 0.0023], ["Ga", 0.7873, 0.9775, 0.008], ["Ga", 0.5105, 0.7402, 0.0046], ["Ga", 0.7718, 0.4551, 0.995], ["O", 0.2628, 0.2826, 0.8044], ["O", 0.1782, 0.5665, 0.9586], ["Al", 0.3823, 0.911, 0.553], ["Al", 0.8682, 0.8481, 0.8362], ["Al", 0.7177, 0.5092, 0.5846], ["Al", 0.903, 0.1592, 0.6664], ["O", 0.1056, 0.8444, 0.6145], ["O", 0.8821, 0.1812, 0.8391], ["O", 0.9416, 0.9451, 0.5465], ["O", 0.8429, 0.4783, 0.5532], ["Al", 0.091, 0.6049, 0.5154], ["Al", 0.1494, 0.5936, 0.7423], ["O", 0.9943, 0.5022, 0.4871], ["Al", 0.6189, 0.7149, 0.5179], ["O", 0.5685, 0.1677, 0.6201], ["O", 0.634, 0.0262, 0.7479], ["Al", 0.0402, 0.6765, 0.8285], ["O", 0.2091, 0.88, 0.533], ["O", 0.0246, 0.2647, 0.7686], ["Al", 0.8754, 0.2816, 0.7978], ["Al", 0.8837, 0.0836, 0.5698], ["O", 0.4557, 0.7616, 0.5329], ["O", 0.3361, 0.0624, 0.5242], ["Al", 0.3954, 0.8766, 0.7978], ["Al", 0.5306, 0.9301, 0.7194], ["Al", 0.3686, 0.2197, 0.6981], ["O", 0.8951, 0.9028, 0.973], ["O", 0.6425, 0.3703, 0.5789], ["Al", 0.6236, 0.1813, 0.7524], ["O", 0.4071, 0.3584, 0.7312], ["O", 0.3466, 0.9194, 0.6064], ["O", 0.537, 0.9427, 0.6671], ["Al", 0.1612, 0.6667, 0.9179], ["O", 0.3291, 0.8902, 0.4581], ["Al", 0.3946, 0.2888, 0.9226], ["O", 0.1925, 0.513, 0.627], ["Al", 0.2347, 0.988, 0.7262], ["O", 0.6298, 0.4038, 0.6815], ["O", 0.165, 0.6837, 0.6995], ["O", 0.036, 0.8427, 0.8304], ["O", 0.0952, 0.0113, 0.7555], ["O", 0.8684, 0.9505, 0.8835], ["O", 0.8703, 0.4431, 0.8075], ["Al", 0.2591, 0.469, 0.6746], ["Al", 0.1527, 0.168, 0.7772], ["O", 0.6036, 0.6843, 0.4618], ["O", 0.7556, 0.5512, 0.6353], ["O", 0.1732, 0.0952, 0.8287], ["O", 0.3544, 0.1129, 0.6509], ["Al", 0.5575, 0.1881, 0.8458], ["Al", 0.3928, 0.7414, 0.8685], ["Al", 0.6359, 0.9842, 0.5316], ["O", 0.7561, 0.2502, 0.7636], ["O", 0.9629, 0.8531, 0.6957], ["O", 0.779, 0.1839, 0.9256], ["Al", 0.4188, 0.5939, 0.7846], ["Al", 0.1663, 0.1088, 0.9315], ["O", 0.7614, 0.4035, 0.4741], ["O", 0.4666, 0.4239, 0.9088], ["Al", 0.5219, 0.4288, 0.544], ["O", 0.6779, 0.537, 0.8733], ["O", 0.2318, 0.2353, 0.9063], ["O", 0.1377, 0.627, 0.866], ["O", 0.7902, 0.6375, 0.7122], ["O", 0.8482, 0.9111, 0.781], ["O", 0.7256, 0.1064, 0.5511], ["Al", 0.665, 0.291, 0.923], ["Al", 0.338, 0.2221, 0.5307], ["O", 0.4815, 0.8728, 0.8942], ["Al", 0.0874, 0.7829, 0.6688], ["O", 0.4625, 0.5095, 0.4966], ["O", 0.4369, 0.7284, 0.8125], ["O", 0.7809, 0.2583, 0.6592], ["O", 0.2777, 0.3125, 0.6638], ["Al", 0.146, 0.9463, 0.847], ["O", 0.573, 0.0069, 0.483], ["O", 0.7055, 0.8457, 0.8355], ["Al", 0.2427, 0.4626, 0.5762], ["O", 0.8883, 0.6842, 0.8472], ["O", 0.5345, 0.1915, 0.7043], ["Al", 0.9487, 0.9575, 0.7398], ["Al", 0.8249, 0.68, 0.6595], ["O", 0.2887, 0.7648, 0.9123], ["Al", 0.9487, 0.3712, 0.5735], ["O", 0.2712, 0.5853, 0.774], ["Al", 0.8726, 0.5449, 0.7581], ["O", 0.0997, 0.9905, 0.9], ["O", 0.5226, 0.9859, 0.5696], ["O", 0.8053, 0.6708, 0.4947], ["O", 0.7442, 0.612, 0.7866], ["Al", 0.663, 0.6647, 0.7442], ["O", 0.4054, 0.8616, 0.986], ["O", 0.2354, 0.5946, 0.5368], ["O", 0.3495, 0.3428, 0.9763], ["O", 0.5174, 0.2189, 0.7928], ["O", 0.0058, 0.7299, 0.5358], ["Al", 0.6807, 0.9127, 0.7837], ["O", 0.1908, 0.9196, 0.6808], ["O", 0.5904, 0.6643, 0.9641], ["Al", 0.8406, 0.515, 0.4996], ["Al", 0.0389, 0.5337, 0.6213], ["O", 0.9033, 0.3765, 0.9783], ["O", 0.3969, 0.5341, 0.6724], ["O", 0.126, 0.0666, 0.4634], ["O", 0.674, 0.4371, 0.9481], ["Al", 0.8092, 0.1084, 0.8791], ["O", 0.2686, 0.144, 0.7348], ["O", 0.3753, 0.9209, 0.7445], ["O", 0.6118, 0.8109, 0.7462], ["Al", 0.8021, 0.4194, 0.6686], ["O", 0.4164, 0.1963, 0.8703], ["Al", 0.3693, 0.8866, 0.9332], ["O", 0.9395, 0.225, 0.5606], ["Al", 0.2665, 0.2056, 0.8527], ["O", 0.8843, 0.8726, 0.4629], ["Al", 0.2357, 0.9833, 0.4917], ["O", 0.6215, 0.5835, 0.5498], ["O", 0.9795, 0.6609, 0.6447], ["O", 0.6534, 0.0727, 0.8644], ["O", 0.4586, 0.4576, 0.8124], ["O", 0.8611, 0.0456, 0.7033], ["O", 0.1433, 0.451, 0.7147], ["O", 0.48, 0.62, 0.8827], ["O", 0.0165, 0.6175, 0.7744], ["O", 0.5222, 0.9563, 0.8124], ["O", 0.1399, 0.6531, 0.46], ["O", 0.0424, 0.7684, 0.9376], ["Al", 0.2111, 0.9647, 0.6289], ["Al", 0.5373, 0.4621, 0.8603], ["Al", 0.0291, 0.341, 0.7186], ["Al", 0.0734, 0.8564, 0.5613], ["O", 0.2673, 0.2871, 0.4882], ["Al", 0.8717, 0.8146, 0.5162], ["O", 0.6263, 0.3144, 0.8672], ["O", 0.493, 0.2666, 0.536], ["O", 0.5309, 0.2228, 0.9483], ["Al", 0.4739, 0.0188, 0.6259], ["Al", 0.6229, 0.25, 0.6634], ["O", 0.0308, 0.2315, 0.6808], ["Al", 0.4024, 0.3301, 0.785], ["Al", 0.5919, 0.9276, 0.8606], ["Al", 0.5776, 0.5594, 0.9247], ["O", 0.7116, 0.8433, 0.5306], ["O", 0.267, 0.2962, 0.5758], ["Al", 0.9741, 0.9101, 0.9228], ["O", 0.4032, 0.4971, 0.5724], ["O", 0.8951, 0.4337, 0.7162], ["O", 0.5311, 0.5785, 0.7435], ["Al", 0.4993, 0.4704, 0.704], ["O", 0.2861, 0.8792, 0.8374], ["O", 0.2888, 0.0182, 0.9489], ["O", 0.8834, 0.0501, 0.6247], ["O", 0.7737, 0.8157, 0.6421], ["Al", 0.7897, 0.5608, 0.8368], ["Al", 0.3894, 0.6154, 0.5339], ["O", 0.9366, 0.4137, 0.6283], ["Al", 0.8547, 0.9314, 0.6618], ["O", 0.149, 0.094, 0.6083], ["Al", 0.6138, 0.2135, 0.5699], ["Al", 0.2431, 0.209, 0.6234], ["O", 0.0694, 0.1397, 0.9709], ["O", 0.0707, 0.4772, 0.5656]]}, "definitions": "The barrier for holes is the channel's valence edge less the insulator's, and that for electrons is the insulator's conduction edge less the channel's. By our own rule, the glass's valence edge passes over one filled level for every 20 anions, which in oxides usually puts it 0.2 to 0.7 eV under the highest, and with nitrogen can put it further. Its conduction edge passes over up to as many empty levels that are spread over fewer than ten atoms.", "run_times": ["r²SCAN and HSE06 on the channel's crystal in our DFT code (8 atoms): 49 s on 16 vCPUs (AMD EPYC).", "melt, quench and vibrations of the glass with PET-MAD, 6 runs (125 atoms): 1,840 to 2,189 s each on 4 vCPUs (Intel Xeon).", "r²SCAN relaxation of the glass in our DFT code, 6 runs (125 atoms): 111 to 282 s each on 16 vCPUs (AMD EPYC, Intel Xeon).", "levels of the glass in our DFT code, once with HSE06 and twice with dielectric-dependent PBE0, 6 runs (125 atoms): 141 to 354 s each on 16 vCPUs (AMD EPYC, Intel Xeon).", "melt and quench of the insulator on the channel with PET-MAD, 10 runs (250 atoms): 616 to 1,339 s each on 16 vCPUs (AMD EPYC, Intel Xeon).", "r²SCAN relaxation of the stack in our DFT code, 10 runs (250 atoms): 90 to 268 s each on 16 vCPUs (AMD EPYC)."]}